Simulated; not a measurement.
{"formula": "Ba4AgGa5Se12", "space_group": "P-4", "property": "relaxed structure and formation energy", "method": {"name": "r²SCAN+rVV10", "program": "dft"}, "notes": ["A learned potential took the relaxation's first steps, and DFT finished it. No distortion of lower symmetry was looked for, except any that an order of spins or orbitals brings, so the crystal may be unstable against one.", "The hull is built from a list of measured and predicted phases of these elements, in the same method. Most of those were relaxed by a learned potential and then loosely by DFT, which in a few left the potential's cell as it was.", "In our tests the cohesive energies of 22 transition metals missed by 0.4 eV per atom on average, and a compound carries its elements' errors in proportion.", "A label such as Ba1 counts that element's sites, in the structure's order.", "Our list of phases has no other structure of this formula, so none was compared.", "The relaxed crystal is itself among the listed phases, one from the Materials Project.", "r²SCAN+rVV10 puts Cu's and Ag's filled d levels too high, so such a compound's gap is typically 0.6 to 1.1 eV too narrow, and can close."], "values": {"formation_energy_eV_per_atom": -1.35, "energy_above_hull_meV_per_atom": 3, "cohesive_energy_eV_per_atom": 4.06, "band_gap_eV": 2.22, "gap_is_direct": true, "least_direct_gap_eV": 2.22, "density_g_per_cm3": 5.3, "volume_Å3_per_atom": 27.84, "magnetic_order": "none", "dimensions_of_bonding": 3, "is_polar": false, "nearest_neighbours_Å": {"Ga–Se": 2.38, "Ag–Se": 2.61, "Ba–Se": 3.29}, "neighbours": {"Ag": "4 Se (2 at 2.61 and 2 at 2.63 Å) and 4 Ba (2 at 3.36 and 2 at 3.39 Å) [AgSe₄ tetrahedron, angles 97 to 116°]", "Ba1": "9 Se (8 at 3.29 to 3.63 and 1 at 4.19 Å), 1 Ag at 3.39 Å and 3 Ga (1 at 3.93, 1 at 3.98 and 1 at 4.11 Å) [1 more Se at 4.77 Å]", "Ba2": "9 Se at 3.29 to 4.14 Å, 1 Ag at 3.36 Å and 3 Ga (1 at 3.98, 1 at 3.99 and 1 at 4.05 Å) [1 more Se at 4.82 Å]", "Ga1, Ga2, Ga3 and Ga4": "4 Se at 2.38 to 2.44 Å [GaSe₄ tetrahedron, angles 97 to 117°]", "Se1 and Se3": "1 Ga at 2.38 to 2.39 Å, 1 Ag at 2.61 to 2.63 Å (Ga–Se–Ag 118 to 120°) and 4 Ba at 3.33 to 3.76 Å", "Se2 and Se6": "2 Ga at 2.39 to 2.41 Å (106° apart) and 2 Ba at 3.29 to 3.54 Å", "Se4 and Se5": "2 Ga at 2.40 to 2.44 Å (111 to 112° apart) and 3 Ba (2 at 3.29 to 3.36 and 1 at 4.14 to 4.19 Å)"}, "shortest_distances_of_other_pairs_Å": {"Ga–Ga": 3.83}, "lowest_mixture_of_other_formulas": [{"formula": "Ba2Ga2Se5", "space_group": "Pbca", "share_of_atoms": 0.562, "formation_energy_eV_per_atom": -1.531, "structure_is_by_analogy": true}, {"formula": "BaGa2Se4", "space_group": "Cccm", "share_of_atoms": 0.358, "formation_energy_eV_per_atom": -1.274, "structure_is_from": "the Materials Project"}, {"formula": "BaAg8Se5", "space_group": "P2_1/m", "share_of_atoms": 0.08, "formation_energy_eV_per_atom": -0.454, "structure_is_by_analogy": true}], "energy_above_that_mixture_meV_per_atom": 3}, "structure": {"cell": {"a": 13.665, "c": 6.56}, "sites": [["Ag", "2g", 0, 0.5, 0.2032], ["Ba", "4h", 0.0242, 0.2872, 0.4651], ["Ba", "4h", 0.2129, 0.4746, 0.9516], ["Ga", "1a", 0, 0, 0], ["Ga", "1d", 0.5, 0.5, 0.5], ["Ga", "4h", 0.1395, 0.7574, 0.9484], ["Ga", "4h", 0.2574, 0.6382, 0.4458], ["Se", "4h", 0.0014, 0.6502, 0.9573], ["Se", "4h", 0.0838, 0.8966, 0.7592], ["Se", "4h", 0.1436, 0.5065, 0.4702], ["Se", "4h", 0.1949, 0.7866, 0.2904], ["Se", "4h", 0.2878, 0.6943, 0.7892], ["Se", "4h", 0.3966, 0.5823, 0.258]], "relaxed_in": "r²SCAN+rVV10", "before_relaxation": {"source": "a calculated one from the Materials Project", "space_group": "P-4", "cell": {"a": 13.949, "c": 6.628}, "sites": [["Ag", "2g", 0, 0.5, 0.2094], ["Ba", "4h", 0.0257, 0.2874, 0.4606], ["Ba", "4h", 0.2127, 0.4743, 0.9559], ["Ga", "1a", 0, 0, 0], ["Ga", "1d", 0.5, 0.5, 0.5], ["Ga", "4h", 0.1381, 0.7571, 0.949], ["Ga", "4h", 0.2572, 0.638, 0.4465], ["Se", "4h", 0.0033, 0.6478, 0.958], ["Se", "4h", 0.0835, 0.8955, 0.7599], ["Se", "4h", 0.1469, 0.5041, 0.4637], ["Se", "4h", 0.1932, 0.7854, 0.2928], ["Se", "4h", 0.2853, 0.6928, 0.7921], ["Se", "4h", 0.3962, 0.5838, 0.2597]]}}, "notes_on_the_results": {"notes": ["Through its 4 Se, Ag shares faces with 4 Ba, and corners with 4 Ba and 4 Ga. Through its 9 Se, each Ba shares faces with 1 Ag and 2 Ba, edges with 5 Ba and 5 Ga, and corners with 1 Ag, 4 Ba and 4 Ga. Through their 4 Se, Ga1 and Ga2 each share corners with 8 Ba and 4 Ga (Ga–Se–Ga 106°). Through their 4 Se, Ga3 and Ga4 each share edges with 5 Ba, and corners with 1 Ag, 2 Ba and 3 Ga (Ga–Se–Ga 106 to 112°).", "The formation energy is relative to fcc Ag, bcc Ba, α-Ga and trigonal Se.", "No moments survive from a start with parallel spins.", "The band gap is direct, at Γ."], "on_the_method": {"known_error": "On compounds with a large volume per atom in our tests, it missed measured formation enthalpies by 0.06 eV per atom and volumes by 1.7% on average. Its competing phases and elements may have used any of our builds. Put on one zero, their energies agreed within 0.13 meV per atom in nine of ten, but about one magnetic run in fifty ended in another state."}}, "run_times": {"relaxation_and_ground_state": ["The learned potential PET-MAD, first guess at the structure, which DFT may not use (44 atoms): 16 s on 4 vCPUs (AMD EPYC).", "r²SCAN+rVV10 single point, 2 runs (44 atoms): 19 s (32 k-points) and 35 s (8 k-points, spin-polarised) on 16 vCPUs.", "r²SCAN+rVV10 relaxation (44 atoms, 8 k-points, 6 steps): 40 s on 16 vCPUs (Intel Xeon).", "r²SCAN+rVV10 single point with band energies, 2 runs (44 atoms, 8 k-points): 48 s (bands at 14 k-points) and 2.0 min (bands at 50 k-points) on 16 vCPUs (Intel Xeon).", "Together these used 72 vCPU-minutes."]}}